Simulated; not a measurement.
{"material": "amorphous B₆₉Si₂₃Ca₈ oxide", "nominal_atomic_percent": {"B": 26.8, "Ca": 3.11, "O": 61.17, "Si": 8.93}, "how_its_cells_were_made": "The learned potential PET-MAD-S 1.6 cooled 6 melts of about 100 atoms (starting temperature 3800 to 4200 K) at 100 to 110 K/ps, with its pressure corrected to DFT's, to 45% of their starting temperature, and then to 300 K in a few ps. VASP, in r²SCAN+rVV10 without spin, then relaxed each glass's atoms and volume at 0 K. Springs kept the hot anions from pairing. So fast a quench leaves more disorder than a real glass has, and the composition may really crystallise or unmix.", "caution": "Some of these results are doubtful; see the notes after them.", "cells": 6, "density": {"method": "The volume that VASP's r²SCAN+rVV10 gave after the learned potential's quench.", "known_error": "It was 4% from the measured density (root mean square) in 45 oxide glasses and dense films.", "g_per_cm3": 2.17}, "thermal_conductivity": {"method": "Calculated by the harmonic theory of Allen and Feldman, in r²SCAN+rVV10 without spin, by our plane-wave PAW DFT code. That relaxed each cell's atoms again at its volume, to 0.003 eV/Å, and found its force constants by perturbation theory, at 500 eV and Γ. They were interpolated to 4×4×4 wavevectors, with the long-ranged forces of the Born charges. A mode's diffusivity sums its couplings to the others by the heat flux, and we gave that sum's delta function a Gaussian's standard deviation of 1.9 meV, which is four spacings of the lower half of the modes. The modes have Bose–Einstein statistics, and the structure is frozen at every temperature. Anharmonicity, the long free paths of sound waves, any electrons' heat and a film's interfaces are left out.", "known_error": "It usually reads low, and it failed its check on films. For about 55 bulk oxide glasses at room temperature, it gave a median 0.8 of the measured value, and 0.65 to 1.1 for eight in ten. About a quarter of those were measured as diffusivities, which we multiplied by our own heat capacities. For 19 oxide and nitride films the median was 0.8 too, but that range was 0.5 to 1.6, and it predicted the changes between one laboratory's films no better than assuming none. In–Zn and In–Ga–Zn oxides read 0.45 to 0.75, and no oxide of Hf or Zr could be checked. Other temperatures are nearly unchecked, and the cold values can be much lower still, as Si₃N₄'s was at 100 K.", "numerical_tests": "In tests on three to fourteen oxide cells each, other k-points, a higher cutoff or HSE06 moved the value at 300 K by under 2%. Twice the atoms moved Al₂O₃'s by 2%, and SiO₂'s by −1 ± 8%. VASP's force constants, with our own sum, agreed within 3% in two cells.", "cautions": ["Some of these results are doubtful; see the notes after them."], "at_300_k_w_per_m_k": 0.656, "its_standard_error_over_the_cells": 0.02, "by_cell_at_300_k_w_per_m_k": {"1": 0.675, "2": 0.627, "3": 0.64, "4": 0.725, "5": 0.674, "6": 0.592}, "thermal_diffusivity_at_300_k_mm2_per_s": 0.368, "by_temperature_w_per_m_k": {"100 K": 0.33, "150 K": 0.442, "200 K": 0.529, "250 K": 0.598, "300 K": 0.656, "400 K": 0.745, "500 K": 0.81, "600 K": 0.858}, "notes_on_the_results": {"cautions": ["In cell 5, some interpolated modes away from Γ are imaginary, and are left out."]}}, "minimum_thermal_conductivity": {"method": "Cahill and Pohl's formula, for comparison, with the speeds of sound from Voigt's averages of VASP's r²SCAN+rVV10 elastic constants. For those a learned potential proposed how the ions follow a strain.", "known_error": "For about 75 oxides and nitrides, the value at 300 K was a median 1.0 times the measured one, and 0.7 to 1.6 for eight in ten. Such cells' Young's moduli average about a fifth under the measured ones, so the speeds are probably a tenth low.", "longitudinal_and_transverse_speeds_km_per_s": [4.63, 2.62], "at_300_k_w_per_m_k": 0.92, "at_high_temperature_w_per_m_k": 1.0}, "thermodynamics": {"method": "Our harmonic sums over the same r²SCAN+rVV10 modes of our DFT code, at constant volume.", "known_error": "They weren't checked against measurements. They leave out anharmonicity, expansion, the glass transition and the configurational entropy.", "heat_capacity_j_per_g_k": {"100 K": 0.318, "150 K": 0.469, "200 K": 0.602, "250 K": 0.72, "300 K": 0.823, "400 K": 0.989, "500 K": 1.11, "600 K": 1.2}, "vibrational_entropy_at_300_k_j_per_k_and_mole_of_atoms": 13.8, "zero_point_energy_mev_per_atom": 120.0}, "vibrations": {"method": "Our sums over the same harmonic r²SCAN+rVV10 modes and Allen–Feldman diffusivities of our DFT code, with the cells pooled. A participation ratio is 1 where all atoms share a mode's energy equally.", "known_error": "They weren't checked against measurements. In four cells of various glasses, VASP's wavenumbers agreed within about 5 cm⁻¹ (root mean square). So small a cell describes the lowest band poorly, and overstates a localised mode's participation ratio.", "columns": ["per cent of the modes", "their mean diffusivity in mm²/s", "per cent of the conductivity at 300 K", "their mean participation ratio at Γ", "per cent of the infrared intensity at Γ, by the Born charges of every cell"], "by_wavenumber_per_cm": {"0 to 100": [7.6, 0.625, 23.4, 0.4, 0.1], "100 to 200": [11.9, 0.438, 25.1, 0.36, 0.6], "200 to 300": [9.2, 0.365, 14.9, 0.34, 1.2], "300 to 400": [8.3, 0.339, 11.2, 0.39, 1.5], "400 to 500": [8.0, 0.308, 8.6, 0.39, 2.9], "500 to 600": [7.0, 0.23, 4.7, 0.36, 2.5], "600 to 700": [9.0, 0.209, 4.4, 0.27, 4.2], "700 to 800": [6.3, 0.245, 3.0, 0.29, 3.7], "800 to 900": [4.1, 0.232, 1.4, 0.26, 3.7], "900 to 1000": [4.2, 0.19, 0.9, 0.21, 6.6], "1000 to 1100": [4.4, 0.167, 0.6, 0.18, 9.6], "1100 to 1200": [4.0, 0.139, 0.4, 0.16, 8.7], "1200 to 1300": [3.5, 0.167, 0.3, 0.13, 18.3], "1300 to 1400": [5.7, 0.303, 0.5, 0.19, 21.9], "1400 to 1500": [4.9, 0.371, 0.4, 0.18, 10.5], "1500 to 1600": [1.6, 0.271, 0.1, 0.11, 3.5], "1600 to 1700": [0.1, 0.019, 0.0, 0.03, 0.2], "2000 to 2100": [0.1, 0.029, 0.0, 0.02, 0.2]}}, "dielectric_response": {"method": "Perturbation theory in r²SCAN+rVV10 by our DFT code, on a shifted 2×2×2 mesh, with the ions' part from the harmonic modes at Γ. One soft mode can dominate that part in a cell, so these are medians over every cell.", "known_error": "These weren't themselves checked against measurements. In 356 oxide cells both constants were a median 2% above those of a method in VASP, whose static constant erred by about 25% against measured oxides. That one was 1.6 to 1.8 times too high for five of nine films with much La or Zr, and only 0.4 to 0.6 of the four highest measured constants, those of Nb₂O₅, SrTa₂O₆, LaLuO₃ and a bismuth borate.", "electronic_dielectric_constant": 2.3, "static_dielectric_constant": 4.63, "mean_born_charges_e": {"B": 2.23, "Ca": 2.39, "O": -1.58, "Si": 3.27}}, "notes_on_the_results": {"caution": ["In these cells, as last relaxed in r²SCAN+rVV10 by our DFT code, boron has only two neighbours within 2 Å at 2 of 160 sites. The learned potential's fast quench often leaves such atoms, which a real glass needn't have. In r²SCAN+rVV10, cells with them typically have a harmonic mode at 1,800 to 2,100 cm⁻¹, which cells without them lack."]}, "run_times": ["r²SCAN+rVV10 relaxation, perturbation theory with a field and Allen–Feldman sums in our DFT code, 6 runs (98 to 103 atoms): 292 to 566 s each on 16 vCPUs (AMD EPYC)."]}